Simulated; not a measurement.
{"film": "amorphous Ga–Zn oxide (Ga:Zn = 1:1)", "defect": "an oxygen vacancy", "method": "Plane-wave PAW DFT in VASP 6.6.1, with the potentials In_d, Ga_d_GW, Zn, O and H, at 450 eV, in a periodic amorphous cell of about 72 metal atoms, made self-consistent at the one k-point (¼, ¼, ¼). Each run begins with a rough one in PBEsol, which in a charged cell gives a BRMIX warning, as it starts from neutral atoms. Every run is a single point at a structure that r²SCAN relaxed in our DFT code, in a cell that a learned potential had quenched. A defect's structure is a minimum from a search about one site. It needn't be the lowest there, nor its charge the stable one. The cell has one defect for about 100 O, and a uniform background cancels any charge. Its O are matched to the perfect film's by the least movement, which also names any vacant site, and a distance from the defect is from the nearest of that site and its H. r²SCAN and LAK are meta-GGAs, and HSE06 is a screened hybrid. A hyperfine coupling, as ESR or ENDOR sees it, is between the cell's one unpaired electron and a nucleus, with the atoms at rest, scalar relativity and no spin–orbit coupling. It has an isotropic (Fermi contact) part and a dipolar one, and its principal values include both. The core's polarisation is included for O, and left out for the metals. The nuclear g-factors are 5.586 for ¹H, −0.758 for ¹⁷O, 1.231 for ¹¹⁵In, 1.344 for ⁶⁹Ga and 0.350 for ⁶⁷Zn, from PySCF's table. An atom's spin is that within its own sphere, so the atoms' spins add up to less than one, and H's small sphere holds only about 37% of a neutral H atom's. The spread is the share of the atoms over which the spin lies, by the participation ratio of their spins' sizes. The pattern's standard deviation is that in field of all the ESR lines together, resolved splittings included, from the couplings of all the cell's In, Ga and H, taken as those isotopes, over all directions, at a g of 2 and in a much greater field. It isn't one line's width, and where one nucleus gives most of it, ESR may see separate lines. In, Ga and Zn count as bonded to O within 2.65, 2.35 and 2.5 Å, and to H within 2.45, 2.2 and 2.25, and H to O within 1.3.", "film's_making": "The film is modelled by 8 cubic, periodic and stoichiometric cells of 162 atoms, with no surface and no hydrogen of their own. A learned potential cooled each from a melt, at 10 K/ps from 1,900 to 700 K, at no pressure. r²SCAN relaxed the cells to zero pressure, though a cube keeps a shear stress of about 1 GPa, and aged them: it put a vacancy (neutral, and +2) or a proton at each O, or a hydride beside each metal atom, relaxed, undid that and relaxed again, and kept any form that was over 0.04 eV lower with no O–O or metal–metal bond. A wider search can still find lower ones. A sputtered or ALD film isn't made so, and its structure may differ.", "known_errors": "Such a form is almost never the stable one, and many sites have none. Of about 2,100, 99% lay over the mean of the two neighbouring charges in HSE06, and a neutral H atom by 1.7 to 3.2 eV. In eight small radicals in r²SCAN, each element's largest principal values were on average within 3% of those of PySCF with all electrons. In another, whose spin lies in a p orbital of O, r²SCAN's isotropic part there was 50% too large, and HSE06's 4%. At a Zn with spin in its d shell, the core's term that is left out can exceed the isotropic coupling. In six defects' cells in r²SCAN, four k-points moved the largest isotropic coupling by at most 3%, though in three the gap closed, so a larger cell, which wasn't tried, might not hold the electron so. LAK's and HSE06's values are at r²SCAN's structure, and would differ at their own. No second code has repeated a film.", "lab_check": "Against the largest principal values at ten nuclei, of interstitial Zn in ZnSe, H in CaF₂, muonium in MgO and the radicals ZnH, GaO and InO, HSE06's median miss was 5%, with eight within 30%, which passes our bars of 15% and three quarters. r²SCAN's was 5%, and LAK's 6%. But the only Ga and In among them, in GaO and InO, were 46 and 68% too small in HSE06, 30 and 44% in r²SCAN, and 10 and 12% in LAK. We found no measured coupling of a vacancy, or in a film.", "series": "Hyperfine couplings: oxygen vacancies in amorphous Ga–Zn oxide (Ga:Zn = 1:1)", "cell": {"name": "cell 2, site 155", "atoms_with_no_defect": "Ga36 Zn36 O90", "side_Å": 12.53, "film's_density_g/cm³": 5.17}, "charge": "+1", "metals_about_the_vacant_site_in_the_perfect_film": "GaZn2", "atoms_within_4_Å_of_the_defect_or_described_below,_by_their_numbers_in_this_cell,_xyz_in_Å": "the vacant site: 0.00 0.00 0.00; Ga 28: 0.35 0.94 -1.21; Zn 70: 1.60 -0.72 0.48; Zn 68: -2.10 0.04 0.85; O 114: -1.66 1.89 0.69; O 136: -1.35 -1.51 1.68; O 112: -1.10 1.28 -2.28; O 91: 1.21 -1.99 1.87; O 139: 1.86 0.68 -2.27; O 148: 0.47 2.89 -0.90; Ga 0: -0.16 2.97 0.89; O 141: 3.10 0.48 0.54; O 155: 2.65 -1.76 -0.87; O 117: 1.39 2.54 1.79; O 130: 0.40 -3.38 -0.30; Ga 22: -0.45 -3.17 1.41; O 145: -3.51 -0.83 -0.35; Ga 16: 1.28 -0.92 3.36; O 100: 0.22 0.50 3.73; Zn 65: 2.41 -1.13 -2.69; Ga 3: 3.02 2.22 0.99; Zn 52: -2.86 -2.56 -1.10", "electrons": "one more than O²⁻, OH⁻, H⁻ and H₂ need", "spin's_spread": {"r²SCAN": 0.04, "LAK": 0.04, "HSE06": 0.034}, "atom_with_the_most_spin_in_its_sphere": {"r²SCAN": "Ga 28", "LAK": "Ga 28", "HSE06": "Ga 28"}, "nuclei,_which_are_any_H_and_the_atoms_with_the_most_spin_or_contact_density": [{"nucleus": "⁶⁹Ga of atom 28", "neighbours": "O at 1.83, 1.86 and 1.97 Å; nearest metal Zn at 2.68 Å", "from_the_defect_Å": 1.58, "in_the_perfect_film": "O at 1.76, 1.83, 1.84 and 1.96 Å; nearest metal Ga at 2.73 Å", "moved_from_there_Å": 0.2, "spin_in_s,_p_and_d": {"r²SCAN": "0.105 0.117 0.006", "LAK": "0.110 0.118 0.004", "HSE06": "0.112 0.124 0.008"}, "isotropic_coupling_MHz": {"r²SCAN": 1996, "LAK": 2122, "HSE06": 2112}, "principal_values_MHz": {"r²SCAN": [1921, 1923, 2143], "LAK": [2044, 2044, 2280], "HSE06": [2033, 2033, 2270]}}, {"nucleus": "¹⁷O of atom 139", "neighbours_(and_how_many_O_each_metal_has)": "Ga at 1.86 Å (3 O), Ga at 1.88 Å (4 O), Zn at 1.95 Å (4 O)", "from_the_defect_Å": 3.01, "in_the_perfect_film": "Ga at 1.84 Å (4 O), Ga at 1.87 Å (4 O), Zn at 1.95 Å (4 O)", "moved_from_there_Å": 0.03, "spin_in_s,_p_and_d": {"r²SCAN": "0.004 0.088 0.000", "LAK": "0.005 0.088 0.000", "HSE06": "0.005 0.087 0.000"}, "isotropic_coupling_MHz": {"r²SCAN": -36.2, "LAK": -40.9, "HSE06": -35.3}, "principal_values_MHz": {"r²SCAN": [-18.4, -18.6, -71.7], "LAK": [-24.2, -24.6, -74.1], "HSE06": [-17.5, -17.8, -70.5]}}, {"nucleus": "⁶⁷Zn of atom 70", "neighbours": "O at 1.92, 1.92 and 2.00 Å; nearest metal Ga at 2.68 Å", "from_the_defect_Å": 1.82, "in_the_perfect_film": "O at 1.89, 1.96, 1.98 and 2.01 Å; nearest metal Ga at 2.88 Å", "moved_from_there_Å": 0.14, "spin_in_s,_p_and_d": {"r²SCAN": "0.018 0.039 0.023", "LAK": "0.017 0.040 0.022", "HSE06": "0.021 0.042 0.018"}, "isotropic_coupling_MHz": {"r²SCAN": 75, "LAK": 69, "HSE06": 85}, "principal_values_MHz": {"r²SCAN": [63, 69, 94], "LAK": [56, 62, 88], "HSE06": [73, 78, 103]}}, {"nucleus": "¹⁷O of atom 112", "neighbours_(and_how_many_O_each_metal_has)": "Ga at 1.83 Å (3 O), Ga at 2.01 Å (5 O), Ga at 2.01 Å (5 O)", "from_the_defect_Å": 2.84, "in_the_perfect_film": "Ga at 1.83 Å (4 O), Ga at 1.97 Å (5 O), Ga at 2.00 Å (5 O)", "moved_from_there_Å": 0.18, "spin_in_s,_p_and_d": {"r²SCAN": "0.003 0.047 0.000", "LAK": "0.003 0.050 0.000", "HSE06": "0.003 0.046 0.000"}, "isotropic_coupling_MHz": {"r²SCAN": -24.6, "LAK": -26.9, "HSE06": -23.0}, "principal_values_MHz": {"r²SCAN": [-14.6, -15.0, -44.1], "LAK": [-17.0, -17.5, -46.3], "HSE06": [-13.3, -13.6, -42.1]}}, {"nucleus": "⁶⁷Zn of atom 68", "neighbours": "O at 1.90, 1.91, 2.05 and 2.07 Å; nearest metal Ga at 2.81 Å", "from_the_defect_Å": 2.26, "in_the_perfect_film": "O at 1.97, 2.00, 2.04, 2.11 and 2.24 Å; nearest metal Ga at 2.86 Å", "moved_from_there_Å": 0.31, "spin_in_s,_p_and_d": {"r²SCAN": "-0.003 -0.002 0.009", "LAK": "-0.003 -0.002 0.009", "HSE06": "-0.002 -0.001 0.006"}, "isotropic_coupling_MHz": {"r²SCAN": -11.0, "LAK": -12.0, "HSE06": -9.2}, "principal_values_MHz": {"r²SCAN": [-9.8, -10.4, -12.9], "LAK": [-10.7, -11.4, -13.9], "HSE06": [-8.2, -9.0, -10.6]}}, {"nucleus": "⁶⁷Zn of atom 65", "neighbours": "O at 1.93, 1.95, 1.95 and 2.11 Å; nearest metal Zn at 2.75 Å", "from_the_defect_Å": 3.79, "in_the_perfect_film": "O at 1.93, 1.93, 1.95 and 2.14 Å; nearest metal Zn at 2.76 Å", "moved_from_there_Å": 0.05, "spin_in_s,_p_and_d": {"r²SCAN": "-0.001 -0.001 0.001", "LAK": "-0.001 -0.001 0.001", "HSE06": "-0.001 -0.001 0.001"}, "isotropic_coupling_MHz": {"r²SCAN": -4.2, "LAK": -4.7, "HSE06": -3.9}, "principal_values_MHz": {"r²SCAN": [-3.9, -4.3, -4.6], "LAK": [-4.3, -4.7, -4.9], "HSE06": [-3.6, -3.9, -4.1]}}], "ESR_pattern's_standard_deviation_mT": {"whole": {"r²SCAN": 79.8, "LAK": 84.9, "HSE06": 84.5}, "without_the_nucleus_that_adds_most": {"r²SCAN": 0.8, "LAK": 1.0, "HSE06": 0.8}}, "run_times": ["r²SCAN single point with spin, and hyperfine couplings, in VASP (161 atoms): 1,411 s on 16 vCPUs (AMD EPYC).", "LAK single point with spin, and hyperfine couplings, in VASP (161 atoms): 1,282 s on 16 vCPUs (Intel Xeon).", "HSE06 single point with spin, and hyperfine couplings, in VASP (161 atoms): 3,976 s on 32 vCPUs (AMD EPYC)."]}